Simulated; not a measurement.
{"series": "Cu adatoms on faces of Fe", "what_changes": "the face", "about": "These values are gathered from the members' own records, and the series may have further members that aren't given here. A pair of members is compared in the methods that have both. The methods disagree on it if two put it in opposite orders, each by more than any stated margin, and it's otherwise too close to tell if one is within that margin. Signs are counted likewise. A percentage is null where the mean size is within the margin. Agreement between methods doesn't show that they're right.", "quantities": [{"quantity": "barrier for hopping, in the easiest direction, in eV", "methods_and_checks": ["Plane-wave PAW in the DFT code. Sites and paths were searched on a learned potential that was corrected to each member's first method, and were converged in every semilocal one, while any hybrid's values are single points. A barrier for hopping is the highest saddle on the lowest route that was found from the adatom's lowest site to a copy of it, less that site's energy. On flat faces, mostly of metals, r²SCAN+rVV10's barriers have a median error of 26% against 87 measurements, which misses our mark of 20%."], "members": [{"member": "Fe(100)", "RPBE": 0.485, "r²SCAN+rVV10": 0.649}, {"member": "Fe(110)", "RPBE": 0.209, "r²SCAN+rVV10": 0.246}], "agreement": {"margin": 0.02, "r²SCAN+rVV10 against RPBE": {"on_each_member's_sign": {"agree": 2, "disagree": 0}, "on_each_pair's_order": {"agree": 1, "disagree": 0}, "mean_difference": 0.101, "mean_absolute_difference_as_percent_of_the_mean_size": 29.0, "mean_absolute_difference_in_changes_between_members_as_percent_of_their_mean_size": 46.0}}}, {"quantity": "adsorption energy, in eV", "methods_and_checks": ["Plane-wave PAW in the DFT code. Sites and paths were searched on a learned potential that was corrected to each member's first method, and were converged in every semilocal one, while any hybrid's values are single points. An adsorption energy is from the clean slab and the free atom, and is negative where the atom binds. Against 26 measured adsorption energies of metal atoms, nearly all on metals, r²SCAN+rVV10's median error is 26% (0.53 eV; always guessing the measured median gives 15%), and it binds too strongly in 21. That misses our mark of 10%."], "members": [{"member": "Fe(100)", "RPBE": -2.734, "r²SCAN+rVV10": -3.48}, {"member": "Fe(110)", "RPBE": -2.933, "r²SCAN+rVV10": -3.79}], "agreement": {"margin": 0.02, "r²SCAN+rVV10 against RPBE": {"on_each_member's_sign": {"agree": 2, "disagree": 0}, "on_each_pair's_order": {"agree": 1, "disagree": 0}, "mean_difference": -0.802, "mean_absolute_difference_as_percent_of_the_mean_size": 28.3, "mean_absolute_difference_in_changes_between_members_as_percent_of_their_mean_size": 55.8}}}]}